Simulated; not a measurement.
{"formula": "Zr3Fe2Co", "space_group": "Cmmm", "property": "optical response and colour of a metal", "method": {"name": "r²SCAN", "program": "dft", "known_error": "In our tests on 21 metals, its reflectance near 633 nm missed the measured one by 4 percentage points in the median, but by 19 to 28 in copper, TiN and AuAl₂, and in an earlier test by 38 in VN."}, "notes": ["The spectrum is that of independent particles, without local fields or spin–orbit coupling. The free electrons' damping isn't calculated, but taken as 0.1 eV. The transitions between bands are smeared by 0.1 eV, and their lifetimes, which would smooth peaks and dips, are left out.", "A reflectance is a flat surface's at normal incidence, and the colour is that of its mirror reflection in daylight. They and ε are means over polarisations. The film is free-standing and has that mean ε, and the sunlight is AM1.5G. The sphere is far smaller than the wavelength, and a value for a range is a mean over photon energy.", "These are the figures of the magnetic order that is given, and can change much with that order. The plasma energy and colour can be far off if the moments are false.", "The lowest plasmon is taken as the first energy at which ε₁ rises through zero with an ε₂ under 2, or under 5 if that zero is sharp. The strongest peak of energy loss can lie far higher. Over 8 eV ε₁ often grazes zero, so the plasmon can be many eV wide, and another zero could have counted. Its energy hasn't been tested against measurement.", "The remaining notes are on the crystal's structure and ground state.", "r²SCAN puts the magnetic metals Cr, Fe and Co too low in energy beside many of their compounds, so one that has been made can seem unstable, most of all where that element is among its competing phases.", "r²SCAN can give a metal moments that are too large, or that the real one lacks, and can choose the wrong order."], "values": {"unscreened_plasma_energy_of_free_electrons_eV": 5.02, "least_unscreened_plasma_energy_over_polarisations_eV": 4.73, "polarisation_of_plasmon_and_onset": "none, as they are those of the mean ε", "lowest_plasmon_eV": 16.53, "interband_onset_eV": null, "reflectance_percent": {"450 nm": 50, "550 nm": 52, "633 nm": 52, "650 nm": 52}, "permittivity_at_633_nm": {"ε1": 5.6, "ε2": 22}, "interband_ε2": {"0.5 eV": 25, "0.75 eV": 16, "1 eV": 17, "1.25 eV": 17, "1.5 eV": 20, "2 eV": 22, "3 eV": 19, "5 eV": 12}, "colour_CIELAB": {"L*": 77, "a*": -1, "b*": 2, "C*": 2}, "sunlight_absorbed_by_an_opaque_piece_percent": 45, "daylight_through_a_10_nm_film_percent": 21, "width_of_hyperbolic_range_eV": 0.0, "absorption_of_a_small_sphere_in_water_um2_per_um3": {"400 to 700 nm": 12, "700 to 1350 nm": 5.9}, "mean_interband_ε2_from_800_to_2500_nm": 18}, "structure": {"cell": {"a": 4.528, "b": 13.582, "c": 3.197}, "sites": [["Zr", "2a", 0, 0, 0], ["Zr", "4i", 0, 0.3321, 0], ["Fe", "4j", 0, 0.1657, 0.5], ["Co", "2c", 0.5, 0, 0.5]], "relaxed_in": "r²SCAN", "starting_structure": "a calculated one from the Alexandria database"}, "ground_state": {"method": "r²SCAN", "program": "dft", "energy_above_hull_meV_per_atom": 78, "magnetic_order": "ferromagnetic"}, "notes_on_the_results": {"notes": ["The free electrons' plasma energy is 5.02 eV (5.1 along a, 4.7 along b and 5.2 along c). The mean ε₁ first rises through zero at 1.13 eV, but with an ε₂ of 19 that is too damped to count as a plasmon. The lowest zero that is sharp, or has little loss, is the plasmon at 16.53 eV.", "Up to 8 eV, the mean ε₂ of the transitions between bands has a local peak of 23 at 1.8 eV. It is already over 1 at 0.3 eV, the lowest energy that is looked at, so no onset is given. A clear window, in which it stays under 1 just above the plasmon, is looked for only where the plasmon lies under 5 eV.", "At 633 nm, depending on the polarisation, it reflects 53% along a, 53% along b and 51% along c, a contrast of 3 points by the unrounded values.", "The absorption of a small sphere of it in water has no strong, clear peak between 0.5 and 5 eV, but rises to 43 μm² per μm³ by 5 eV. The sphere's plasmon needs ε₁ near −3.5 and a small ε₂.", "From 3.19 eV to 3.99 eV, ε₁ is negative for one polarisation and positive for another, and that is the widest of several such stretches. But to count as hyperbolic it has to be larger in size than ε₂ in both, and no such range is 0.05 eV wide. Within that stretch it comes nearest at 3.63 eV, where ε is 0.35 + 15i along a, −0.60 + 15i along b and 0.61 + 15i along c."]}, "run_times": {"this_property": ["r²SCAN single point with independent-particle optics (6 atoms, 960 k-points, 480-point k-mesh for the optics, 107 bands, k·p interpolation between the k-points, spin-polarised): 3.0 min on 4 vCPUs (Intel Xeon)."]}}